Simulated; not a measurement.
{"series": "Capture at the (+4/+3) level of interstitial Ta, in several hosts", "what_changes": "the host", "about": "These values are gathered from the members' own records, and the series may have further members that aren't given here. A pair of members is compared in the methods that have both. The methods disagree on it if two put it in opposite orders, each by more than any stated margin, and it's otherwise too close to tell if one is within that margin. Signs are counted likewise. A percentage is null where the mean size is within the margin. Agreement between methods doesn't show that they're right.", "quantities": [{"quantity": "the level above the valence band, in eV", "methods_and_checks": ["DFT, in supercells of 120 to 224 sites, with the screened hybrid HSE06, r²SCAN with 1/ε∞ of exact exchange (DD-r²SCAN), the middle-range hybrid HISS and plain r²SCAN. Each has its own band edges and its own curves, along the line between the two charges' minima. A small v is a vacancy. HSE06's levels passed their lab check, missing 55 measured ones, mostly in Si, Ge and GaN, by 0.13 eV on average (10% of the gap), while HISS's and r²SCAN's failed it. HSE06's differences within a host missed by 0.14 eV, nearly their own mean size, its only three in oxides were about 0.4 eV too shallow, and no gate oxide or silicon nitride was checked."], "members": [{"member": "Ta_i in 4H-SiC", "note": "Its own record has further notes. It's outside the gap in r²SCAN."}, {"member": "Ta_i in monoclinic HfO₂", "note": "Its own record has further notes.", "HSE06": 3.08, "DD-r²SCAN": 3.61, "HISS": 3.71, "r²SCAN": 2.35}, {"member": "Ta_i in α-Al₂O₃", "note": "Its own record has further notes. The search for starts, in HSE06 or r²SCAN, met a state well under its own lowest Ta_i(+4), at this charge or another, in which the host had rearranged further or another defect had formed. That state wasn't taken as a start.", "HSE06": 3.65, "DD-r²SCAN": 4.82, "HISS": 4.36, "r²SCAN": 2.85}]}, {"quantity": "the mean of the two charges' relaxation energies, in eV", "methods_and_checks": ["DFT, in supercells of 120 to 224 sites, with the screened hybrid HSE06, r²SCAN with 1/ε∞ of exact exchange (DD-r²SCAN), the middle-range hybrid HISS and plain r²SCAN. Each has its own band edges and its own curves, along the line between the two charges' minima. A small v is a vacancy. These missed their lab check: 20 in HSE06, mostly in GaN, were too large by 0.17 eV on average (53% of their mean), as an offset and not a factor, though changes within a host were good to 28%."], "members": [{"member": "Ta_i in 4H-SiC", "note": "Its own record has further notes."}, {"member": "Ta_i in monoclinic HfO₂", "note": "Its own record has further notes.", "HSE06": 0.78, "DD-r²SCAN": 0.8, "r²SCAN": 0.74}, {"member": "Ta_i in α-Al₂O₃", "note": "Its own record has further notes.", "HSE06": 1.95, "DD-r²SCAN": 2.06, "HISS": 2.07, "r²SCAN": 1.88}]}, {"quantity": "the classical barrier to capturing an electron, in eV, where the level is in the gap and the curves give one under 2.5", "methods_and_checks": ["DFT, in supercells of 120 to 224 sites, with the screened hybrid HSE06, r²SCAN with 1/ε∞ of exact exchange (DD-r²SCAN), the middle-range hybrid HISS and plain r²SCAN. Each has its own band edges and its own curves, along the line between the two charges' minima. A small v is a vacancy. These missed their lab check: half of 16 in HSE06 were 0.12 to 2.3 eV where the measured activation energy is under 0.09, so a high one doesn't show that the real capture is slow."], "members": [{"member": "Ta_i in 4H-SiC", "note": "Its own record has further notes. HSE06's is not found, as too few points count."}, {"member": "Ta_i in monoclinic HfO₂", "note": "Its own record has further notes."}, {"member": "Ta_i in α-Al₂O₃", "note": "Its own record has further notes."}]}, {"quantity": "the classical barrier to capturing a hole, in eV, where the level is in the gap and the curves give one under 2.5", "methods_and_checks": ["DFT, in supercells of 120 to 224 sites, with the screened hybrid HSE06, r²SCAN with 1/ε∞ of exact exchange (DD-r²SCAN), the middle-range hybrid HISS and plain r²SCAN. Each has its own band edges and its own curves, along the line between the two charges' minima. A small v is a vacancy. These missed their lab check: half of 16 in HSE06 were 0.12 to 2.3 eV where the measured activation energy is under 0.09, so a high one doesn't show that the real capture is slow."], "members": [{"member": "Ta_i in 4H-SiC", "note": "Its own record has further notes.", "DD-r²SCAN": 0.0, "HISS": 0.0}, {"member": "Ta_i in monoclinic HfO₂", "note": "Its own record has further notes."}, {"member": "Ta_i in α-Al₂O₃", "note": "Its own record has further notes."}]}]}